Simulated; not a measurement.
{"formula": "Au8Ga3", "space_group": "Cmmm", "property": "Mössbauer parameters", "of": {"nucleus": "197Au"}, "method": {"name": "r²SCAN", "program": "dft", "known_error": "Those of linear gold(I) were 11 to 38% too small, and those of square-planar gold(III) up to 1.9 mm/s off, most of all where the measured one is near zero."}, "notes": ["Spin–orbit coupling is left out, which can move the gradients at and beside Au. In our tests it moved some heavy elements' by next to nothing, and Bi's in Bi₂Se₃ by over half."], "caution": "The crystal's structure or ground state is in some doubt; see the notes after the results.", "structure": {"cell": {"a": 7.743, "b": 8.44, "c": 6.477}, "sites": [["Au", "8n", 0, 0.252, 0.2242], ["Au", "8o", 0.2666, 0, 0.2491], ["Ga", "2a", 0, 0, 0], ["Ga", "4f", 0.25, 0.25, 0.5]], "relaxed_in": "r²SCAN", "starting_structure": "a calculated one from the Alexandria database"}, "values": {"sites": {"Au1": {"isomer_shift_mm_per_s": null, "quadrupole_splitting_mm_per_s": 1.14, "Vzz_1e21_V_per_m2": 9.92, "asymmetry": 0.73, "Vzz_axis": "at 75° to its shortest bond (to Ga)"}, "Au2": {"isomer_shift_mm_per_s": null, "quadrupole_splitting_mm_per_s": 1.36, "Vzz_1e21_V_per_m2": 12.4, "asymmetry": 0.45, "Vzz_axis": "along c"}}}, "ground_state": {"method": "r²SCAN", "program": "dft", "energy_above_hull_meV_per_atom": 73, "magnetic_order": "none"}, "notes_on_the_results": {"notes": ["The parameters are for atoms at rest. Velocities are for the γ ray of 77.3 keV. The splitting has the sign of eQVzz, for the ground level's tabulated quadrupole moment Q of +547 mb (Stone, IAEA, INDC(NDS)-0833, 2021). A site's number counts its element's sites in the structure's order.", "At Au1 the isomer shift comes out as +2.42 mm/s.", "At Au2 the isomer shift comes out as +2.05 mm/s.", "By Löwdin's projections in the DFT code, Au1's d orbitals hold 9.66 electrons, and dxy + dx²−y² − (dxz + dyz)/2 − dz² is −0.03, with z along the axis of Vzz; Au2's d orbitals hold 9.68 electrons, and dxy + dx²−y² − (dxz + dyz)/2 − dz² is −0.02, with z along the axis of Vzz. These counts move charge from anions to cations, so they compare only between sites with like neighbours, and to about 0.03 electron. A positive imbalance makes Vzz more positive, but uneven p orbitals, which aren't counted, often outweigh it.", "The isomer shift is against a source in Pt, from the density at the nucleus by a straight line that is fitted to the measured shifts of 12 sites. It misses those by nearly a fifth of their range, so the shift isn't given as a value.", "The remaining notes are on the crystal's structure and ground state.", "Another structure of this formula, one built by analogy with a form of Au₈Al₃, in space group R-3c, lies 41 meV per atom below the crystal."]}, "run_times": {"this_property": ["r²SCAN single point with electric field gradients (11 atoms, 980 k-points): 1.9 min on 4 vCPUs (Intel Xeon).", "r²SCAN single point with electric field gradients on a coarser k-mesh as a check (11 atoms, 500 k-points): 27 s on 4 vCPUs (Intel Xeon).", "r²SCAN single point (11 atoms, 432 k-points): 63 s on 4 vCPUs (Intel Xeon).", "Together these used 14 vCPU-minutes."]}}